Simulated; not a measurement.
{"formula": "MgB2C2", "space_group": "Cmce", "property": "surface energy and band edges", "of": {"face": "(1 1 2)", "termination": "half a plane of B4C2, with C at 0.33 Å beneath it as cut"}, "method": {"name": "r²SCAN on a slab, with HSE06 for the band edges that are marked so", "program": "dft", "known_error": "In our tests on ten faces, ionisation energies were on average 0.4 eV off in HSE06 and 0.8 in r²SCAN, and up to 1.1 and 1.7 too low (MgO), and seven faces' affinities 0.3 and 0.4 eV off on average, and up to 0.9 and 1.2; the surface energy is untested."}, "notes": ["The band edges given are the crystal's own.", "Broken B–C bonds may be left dangling, and a face that rebonds can have a far lower energy and other band edges.", "The surface stress is rough: in our test on one face of a metal, it went from 0.8 to 1.9 N/m with the mesh and the thickness.", "The cut leaves half of one plane on each side, and a face that ends in a whole plane can have very different values.", "The slab is bare and stoichiometric. A learned potential (PET-OMat) chose its cut and starting positions, from which r²SCAN relaxed it, with its middle held. A reconstruction may have been missed.", "The remaining notes are on the crystal's structure and ground state.", "The gap in r²SCAN is typically 20 to 30% too narrow, by our tests."], "caution": "Some of these results are doubtful; see the notes after them.", "structure": {"cell": {"a": 10.881, "b": 9.429, "c": 7.413}, "sites": [["Mg", "8d", 0.1523, 0, 0], ["Mg", "8f", 0, 0.221, 0.4893], ["B", "8e", 0.25, 0.0941, 0.25], ["B", "8f", 0, 0.0883, 0.2242], ["B", "16g", 0.1278, 0.1592, 0.7448], ["C", "8e", 0.25, 0.4267, 0.25], ["C", "8f", 0, 0.0795, 0.7696], ["C", "16g", 0.1245, 0.1746, 0.2238]], "relaxed_in": "r²SCAN", "starting_structure": "a calculated one from the Materials Project", "slab": {"atoms": 240, "thickness_A": 19.7, "surface_cell": {"a": 7.2, "b": 16.19, "gamma": 82.7}}}, "values": {"surface_energy_J_per_m2": 1.88, "ionisation_energy_eV": 4.87, "electron_affinity_eV": 3.57, "ionisation_energy_hse06_eV": 5.24, "electron_affinity_hse06_eV": 3.35, "work_function_eV": 4.52, "gap_at_face_eV": 0.0, "tensile_surface_stress_averaged_over_directions_N_per_m": 0.1, "outer_atoms_move_out_from_slab_middle_A": {"B": -0.16, "C": -0.33}}, "ground_state": {"method": "r²SCAN", "program": "dft", "energy_above_hull_meV_per_atom": 0, "magnetic_order": "none"}, "notes_on_the_results": {"notes": ["Relaxing moves Mg atoms by up to 2.0 Å, so the values are of a face that has rearranged, and may no longer end as it was cut.", "The face has states of its own at the Fermi level. Moments or a larger reconstruction could open a gap and lower the energy.", "HSE06 was run on a mesh that is coarse for a slab with no gap, so its band edges are less sure.", "The cut breaks 20.8 Mg–C (2.25 to 2.49 Å) and 5.2 B–C (1.56 to 1.58 Å) bonds per nm², besides 3.5 Mg–B (2.31 Å) contacts, for the two new faces together.", "Another cut of this face gives 1.91 J/m²."]}, "run_times": {"this_property": ["The learned potential PET-OMat, first guess at the structure, which DFT may not use (40 atoms): 14 s on 4 vCPUs (AMD EPYC).", "The learned potential PET-OMat, screening and relaxations of candidate slabs, 5 runs: from 9 s (at most 128 atoms) to 11 min (at most 200 atoms, 5 faces) on 16 vCPUs (AMD EPYC), summing to 24 min.", "r²SCAN relaxation in a fixed cell, 10 runs (cell with vacuum): from 15 s (80 atoms, 9 k-points, 6 steps) to 8.0 min (240 atoms, 18 k-points, 5 steps) on 16 vCPUs, summing to 22 min.", "r²SCAN single point, 15 runs: from 11 s (80 atoms, 6 k-points, cell with vacuum) to 4.0 min (160 atoms, 32 k-points, cell with vacuum) on 16 vCPUs, summing to 19 min.", "r²SCAN single point (40 atoms, 30 k-points): 12 s on 4 vCPUs (AMD EPYC).", "HSE06 single point with band energies (40 atoms, 48 k-points, bands at 3 k-points): 1.8 min on 16 vCPUs (Intel Xeon).", "r²SCAN single point with band energies, 2 runs (40 atoms, bands at 1 k-point): 7 s (3×3×3 k-mesh) and 10 s (48 k-points) on 4 vCPUs (AMD EPYC).", "r²SCAN single point with band energies, 3 runs (bands at 17 k-points, cell with vacuum): from 73 s (120 atoms, 6 k-points) to 4.9 min (240 atoms, 32 k-points) on 16 vCPUs, summing to 8.4 min.", "HSE06 single point, 4 runs (cell with vacuum): from 71 s (80 atoms, 9 k-points) to 16 min (160 atoms, 6 k-points) on 16 vCPUs, summing to 24 min.", "Together these used 27 vCPU-hours.", "These runs were for 4 cuts of its faces together."]}}